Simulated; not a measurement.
{"series": "Wet etching of SiCl(OH)₂–Cl, with 3 further water molecules", "what_changes": "the etchant", "about": "These values are gathered from the members' own records, and the series may have further members that aren't given here. A pair of members is compared in the methods that have both. The methods disagree on it if two put it in opposite orders, each by more than any stated margin, and it's otherwise too close to tell if one is within that margin. Signs are counted likewise. A percentage is null where the mean size is within the margin. Agreement between methods doesn't show that they're right.", "quantities": [{"quantity": "the free-energy barrier at 25 °C, in kJ/mol, as the largest rise from the separate reactants, their complex or an intermediate", "methods_and_checks": ["Each cluster is a free molecule, whose name gives the bond that breaks after a dash, or as atoms 1 and 2 of its SMILES, and one step's rate isn't a film's etch rate. The functionals' values are def2-TZVPD single points by PySCF 2.15.1, in SMD water unless another continuum is named, on B3LYP-D4's structures, which a learned potential proposed, and with B3LYP-D4's vibrations. Any CCSD(T) is Psi4 1.11's DLPNO, with MP2's correction to the basis limit and ωB97M-V's solvation. The separate reactants are the cluster alone, and the etchant with its waters, each at 1 mol/L but for water, which is pure. Every method's barrier is along the path whose top is the lowest found by ωB97M-V, though it may start from a minimum beside that path, and every method's highest free energy is on that same path, which needn't be the lowest by the other methods. These calculations missed their check against measurements. ωB97M-V's barriers are 13 kJ/mol (17%) off on average for molecules in water, and order 49 of 53 clearly different pairs rightly, but its differences are about as far off as the measured ones are large. Against films' etch rates it's 27 kJ/mol (30%) off for Si, Ge and their compounds, and 44 (54%) too low for metals' oxides. It orders only 24 of 35 clear pairs of films rightly, and wrongly makes nitride faster than silica in dilute HF, and Ge slower than Si in H₂O₂.", {"for": ["OH⁻", "H₃O⁺ (hydrolysis)", "water, helped by HF"], "about": "Water's own path also runs in such a bath, so a barrier above water's doesn't mean that this etchant slows the step."}, {"for": ["H₃O⁺ (hydrolysis)"], "about": "H₃O⁺ has to stay beside the bond, and one of its own few waters attacks, so its barrier is probably higher than in a bath. "}], "members": [{"member": "water", "note": "Associative. Its record lists a doubt.", "ωB97M-V": 33.8, "PBE0-D3(BJ)": 40.1, "r²SCAN-D4": 35.8, "LC-ωPBE-D3(BJ)": 40.3, "CCSD(T)": 38.4, "ωB97M-V in C-PCM": 35.3}, {"member": "OH⁻", "note": "Direct.", "ωB97M-V": 47.2, "PBE0-D3(BJ)": 54.9, "r²SCAN-D4": 53.1, "LC-ωPBE-D3(BJ)": 51.0, "CCSD(T)": 51.4, "ωB97M-V in C-PCM": 47.9}, {"member": "H₃O⁺ (hydrolysis)", "note": "Associative.", "PBE0-D3(BJ)": 69.8, "r²SCAN-D4": 68.1, "LC-ωPBE-D3(BJ)": 71.1, "CCSD(T)": 72.0, "ωB97M-V in C-PCM": 72.2}, {"member": "HF", "note": "Associative.", "ωB97M-V": 44.7, "PBE0-D3(BJ)": 47.0, "r²SCAN-D4": 41.2, "LC-ωPBE-D3(BJ)": 46.9, "CCSD(T)": 54.2, "ωB97M-V in C-PCM": 48.9}, {"member": "F⁻", "note": "Associative.", "ωB97M-V": 28.3, "PBE0-D3(BJ)": 37.4, "r²SCAN-D4": 32.7, "LC-ωPBE-D3(BJ)": 38.6, "CCSD(T)": 35.3, "ωB97M-V in C-PCM": 26.8}, {"member": "HF₂⁻", "note": "Associative.", "ωB97M-V": 41.2, "PBE0-D3(BJ)": 42.8, "r²SCAN-D4": 32.6, "LC-ωPBE-D3(BJ)": 49.8, "CCSD(T)": 50.0, "ωB97M-V in C-PCM": 34.3}, {"member": "water, helped by HF", "note": "Associative.", "ωB97M-V": 44.8, "PBE0-D3(BJ)": 50.5, "r²SCAN-D4": 46.5, "LC-ωPBE-D3(BJ)": 51.4, "CCSD(T)": 50.0, "ωB97M-V in C-PCM": 47.7}]}, {"quantity": "the path's highest free energy above the separate reactants at 25 °C, in kJ/mol", "methods_and_checks": ["Each cluster is a free molecule, whose name gives the bond that breaks after a dash, or as atoms 1 and 2 of its SMILES, and one step's rate isn't a film's etch rate. The functionals' values are def2-TZVPD single points by PySCF 2.15.1, in SMD water unless another continuum is named, on B3LYP-D4's structures, which a learned potential proposed, and with B3LYP-D4's vibrations. Any CCSD(T) is Psi4 1.11's DLPNO, with MP2's correction to the basis limit and ωB97M-V's solvation. The separate reactants are the cluster alone, and the etchant with its waters, each at 1 mol/L but for water, which is pure. Every method's barrier is along the path whose top is the lowest found by ωB97M-V, though it may start from a minimum beside that path, and every method's highest free energy is on that same path, which needn't be the lowest by the other methods. These calculations missed their check against measurements. ωB97M-V's barriers are 13 kJ/mol (17%) off on average for molecules in water, and order 49 of 53 clearly different pairs rightly, but its differences are about as far off as the measured ones are large. Against films' etch rates it's 27 kJ/mol (30%) off for Si, Ge and their compounds, and 44 (54%) too low for metals' oxides. It orders only 24 of 35 clear pairs of films rightly, and wrongly makes nitride faster than silica in dilute HF, and Ge slower than Si in H₂O₂.", {"for": ["OH⁻", "H₃O⁺ (hydrolysis)", "water, helped by HF"], "about": "Water's own path also runs in such a bath, so a barrier above water's doesn't mean that this etchant slows the step."}, {"for": ["H₃O⁺ (hydrolysis)"], "about": "H₃O⁺ has to stay beside the bond, and one of its own few waters attacks, so its barrier is probably higher than in a bath. "}], "members": [{"member": "water", "ωB97M-V": 33.8, "PBE0-D3(BJ)": 40.1, "r²SCAN-D4": 35.8, "LC-ωPBE-D3(BJ)": 40.3, "CCSD(T)": 38.4, "ωB97M-V in C-PCM": 35.3}, {"member": "OH⁻", "ωB97M-V": 5.7, "PBE0-D3(BJ)": 12.4, "r²SCAN-D4": 7.9, "LC-ωPBE-D3(BJ)": 16.1, "CCSD(T)": 9.4, "ωB97M-V in C-PCM": -2.0}, {"member": "H₃O⁺ (hydrolysis)", "PBE0-D3(BJ)": 69.8, "r²SCAN-D4": 68.1, "LC-ωPBE-D3(BJ)": 71.1, "CCSD(T)": 72.0, "ωB97M-V in C-PCM": 72.2}, {"member": "HF", "ωB97M-V": 44.7, "PBE0-D3(BJ)": 47.0, "r²SCAN-D4": 41.2, "LC-ωPBE-D3(BJ)": 46.9, "CCSD(T)": 54.2, "ωB97M-V in C-PCM": 48.9}, {"member": "F⁻", "ωB97M-V": 28.3, "PBE0-D3(BJ)": 33.7, "r²SCAN-D4": 24.4, "LC-ωPBE-D3(BJ)": 38.6, "CCSD(T)": 35.3, "ωB97M-V in C-PCM": 19.9}, {"member": "HF₂⁻", "ωB97M-V": 41.2, "PBE0-D3(BJ)": 42.8, "r²SCAN-D4": 32.6, "LC-ωPBE-D3(BJ)": 49.8, "CCSD(T)": 50.0, "ωB97M-V in C-PCM": 34.3}, {"member": "water, helped by HF", "ωB97M-V": 44.8, "PBE0-D3(BJ)": 50.5, "r²SCAN-D4": 46.5, "LC-ωPBE-D3(BJ)": 51.4, "CCSD(T)": 50.0, "ωB97M-V in C-PCM": 47.7}]}, {"quantity": "the free energy of the whole reaction with the neutral reagent, between separate molecules with no explicit water at 25 °C, in kJ/mol", "methods_and_checks": ["Each cluster is a free molecule, whose name gives the bond that breaks after a dash, or as atoms 1 and 2 of its SMILES, and one step's rate isn't a film's etch rate. The functionals' values are def2-TZVPD single points by PySCF 2.15.1, in SMD water unless another continuum is named, on B3LYP-D4's structures, which a learned potential proposed, and with B3LYP-D4's vibrations. Any CCSD(T) is Psi4 1.11's DLPNO, with MP2's correction to the basis limit and ωB97M-V's solvation. The separate reactants are the cluster alone, and the etchant with its waters, each at 1 mol/L but for water, which is pure.", "Against eight measured equilibria, ωB97M-V's net reactions are 28 kJ/mol (109%) too favourable for the four in which HF replaces a borate's OH, and 6 (47%) off on average for the rest.", {"for": ["HF"], "about": "Against the NBS tables (Wagman et al., J. Phys. Chem. Ref. Data 11, Suppl. 2, 1982), ωB97M-V in SMD hydrates a lone HF 14 kJ/mol (43%) too weakly, and a water 4 kJ/mol (16%) too strongly, which by itself makes the side with HF too high."}], "members": [{"member": "water", "ωB97M-V": -17.5, "PBE0-D3(BJ)": -12.1, "r²SCAN-D4": -17.0, "LC-ωPBE-D3(BJ)": -15.7, "CCSD(T)": -17.0, "ωB97M-V in C-PCM": -23.8}, {"member": "HF", "ωB97M-V": -44.6, "PBE0-D3(BJ)": -37.6, "r²SCAN-D4": -46.5, "LC-ωPBE-D3(BJ)": -41.6, "CCSD(T)": -45.1, "ωB97M-V in C-PCM": -48.2}], "agreement": {"margin": 4.0, "all methods": {"on_each_member's_sign": {"agree": 2, "disagree": 0}, "on_each_pair's_order": {"agree": 1, "disagree": 0}}, "PBE0-D3(BJ) against ωB97M-V": {"on_each_member's_sign": {"agree": 2, "disagree": 0}, "on_each_pair's_order": {"agree": 1, "disagree": 0}, "mean_difference": 6.2, "mean_absolute_difference_as_percent_of_the_mean_size": 20.0, "mean_absolute_difference_in_changes_between_members_as_percent_of_their_mean_size": 5.9}, "r²SCAN-D4 against ωB97M-V": {"on_each_member's_sign": {"agree": 2, "disagree": 0}, "on_each_pair's_order": {"agree": 1, "disagree": 0}, "mean_difference": -0.7, "mean_absolute_difference_as_percent_of_the_mean_size": 3.9, "mean_absolute_difference_in_changes_between_members_as_percent_of_their_mean_size": 8.9}, "LC-ωPBE-D3(BJ) against ωB97M-V": {"on_each_member's_sign": {"agree": 2, "disagree": 0}, "on_each_pair's_order": {"agree": 1, "disagree": 0}, "mean_difference": 2.4, "mean_absolute_difference_as_percent_of_the_mean_size": 7.7, "mean_absolute_difference_in_changes_between_members_as_percent_of_their_mean_size": 4.4}, "CCSD(T) against ωB97M-V": {"on_each_member's_sign": {"agree": 2, "disagree": 0}, "on_each_pair's_order": {"agree": 1, "disagree": 0}, "mean_difference": 0.0, "mean_absolute_difference_as_percent_of_the_mean_size": 1.6, "mean_absolute_difference_in_changes_between_members_as_percent_of_their_mean_size": 3.7}, "ωB97M-V in C-PCM against ωB97M-V": {"on_each_member's_sign": {"agree": 2, "disagree": 0}, "on_each_pair's_order": {"agree": 1, "disagree": 0}, "mean_difference": -4.95, "mean_absolute_difference_as_percent_of_the_mean_size": 15.9, "mean_absolute_difference_in_changes_between_members_as_percent_of_their_mean_size": 10.0}}}]}